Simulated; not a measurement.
{"formula": "ZrBrCl2", "space_group": "Amm2", "property": "effective masses", "method": {"name": "r²SCAN+rVV10 without spin–orbit coupling or phonons, as the bare bands' conductivity masses, averaged over each edge's carriers at 300 K", "program": "The DFT code and BoltzTraP2 26.3.1"}, "notes": ["A carrier's mass is the harmonic mean over directions.", "The distance to the next band is the least at one k-point, among the states within 0.1 eV of the edge.", "Values are capped at 50 mₑ. A heavier mass is only rough, and the interpolation's noise can make it far too light.", "Coordinates of k are in the reciprocal axes of the conventional cell."], "caution": "Some of these results are doubtful; see the notes after them.", "structure": {"cell": {"a": 6.107, "b": 11.449, "c": 6.439}, "sites": [["Zr", "4c", 0.242, 0, 0], ["Br", "4d", 0, 0.1685, 0.1715], ["Cl", "2a", 0, 0, 0.6805], ["Cl", "2b", 0.5, 0, 0.3137], ["Cl", "4e", 0.5, 0.1521, 0.8381]], "relaxed_in": "r²SCAN+rVV10", "starting_structure": "a calculated one from the Open Quantum Materials Database"}, "values": {"electron_mass_mₑ": 2.3, "electron_masses_by_direction_mₑ": {"along b": 1.3, "along c": 2.7, "along a": 6.1}, "electron_density_of_states_mass_mₑ": 2.8, "effective_density_of_conduction_states_at_300_K_per_cm3": 1.2e+20, "conduction_bottom_at": "zone-boundary point k = (0, 1, 0)", "distance_to_the_next_conduction_band_eV": 0.15, "hole_mass_mₑ": 0.24, "hole_masses_by_direction_mₑ": {"along a": 0.081, "along b": "over 50", "along c": "over 50"}, "hole_density_of_states_mass_mₑ": 4.5, "effective_density_of_valence_states_at_300_K_per_cm3": 2.4e+20, "valence_top_at": "near k = (0.5, 0.46, 0.1)", "distance_to_the_next_valence_band_eV": "over 3"}, "ground_state": {"method": "r²SCAN+rVV10", "program": "dft", "energy_above_hull_meV_per_atom": 12, "magnetic_order": "none"}, "notes_on_the_results": {"notes": ["Holes, whose edge lies at a point near k = (0.5, 0.46, 0.1): 0.081 mₑ along a, 68 along b and 78 along c, with a harmonic mean of 0.24. Their density-of-states mass, with all bands and valleys, is 4.46 mₑ. At the edge's own wavevector, the next band lies 3.69 eV lower. Among the states within 0.1 eV of the edge, that vertical distance falls to about 3.53 eV.", "The gap of these bands, 0.35 eV, is well under HSE06's with spin–orbit coupling, 0.95, so a light band's mass is probably too light.", "The remaining notes are on the crystal's structure and ground state.", "In r²SCAN+rVV10, a gap as narrow as this crystal's is often half the real one, or less."], "on_the_method": {"known_error": "These bands' gap is far from HSE06's, which our tests don't cover, and a light band's mass can then be off by a factor of two or more."}}, "run_times": {"this_property": ["r²SCAN+rVV10 single point with band energies, 2 runs (8 atoms, 5×5×5 k-mesh): 14 s (bands at 1 k-point) and 17 s (bands at 52 k-points) on 4 vCPUs (Intel Xeon).", "r²SCAN+rVV10 single point with band energies, 5 runs (8 atoms, 5×5×5 k-mesh): from 5 s (bands at 253 k-points) to 19 s (bands at 320 k-points) on 16 vCPUs, summing to 62 s.", "BoltzTraP2, band interpolation and Boltzmann transport (8 atoms, 5 bands, 777 irreducible k-points): 20 s on 4 vCPUs (Intel Xeon).", "Together these used 20 vCPU-minutes."]}}